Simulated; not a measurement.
{"formula": "BaMgVF6", "space_group": "P-31c", "property": "lattice thermal conductivity", "of": {"temperature_K": 600}, "method": {"name": "the phonons' Boltzmann equation with three-phonon, four-phonon and isotope scattering but none by spins, and wave-like tunnelling between branches, on forces from r²SCAN+U", "program": "The DFT code, phono3py 4.13 and FourPhonon 1.3, with our own scripts for the force constants", "known_error": "In our tests near 300 K, some in PBEsol, crystals that were too anharmonic for this method or had imaginary modes came out at 0.3 to 4 times the measured value."}, "notes": ["The crystal is taken as perfectly ordered, and any mixing of its elements on one kind of site, as in a solid solution, would usually lower the conductivity, and greatly if their masses differ widely.", "The forces are those of the ferromagnetic state that was calculated, at 0 K. Heat that the spins carry is left out, and so is their scattering of phonons. That scattering would lower the lattice's part, above all where the spins are disordered. In our test at 300 K, MnF₂, MnO and MnTe, and NiO and Fe₂O₃ with a U, came out at 0.7 to 1.4 times their measured conductivities, but Cr₂O₃ at 3.4 times.", "Wavevectors q are in the reciprocal axes of the conventional cell.", "The remaining notes are on the crystal's structure and ground state.", "In our tests on five chlorides and bromides, the gap in r²SCAN with a U was up to 1.5 eV too narrow. We have tested no fluoride, whose gap may be several eV too narrow.", "r²SCAN+U can choose the wrong magnetic order, or give one to a crystal that really has none."], "caution": "Some of these results are doubtful; see the notes after them.", "structure": {"cell": {"a": 5.41, "c": 11.091}, "sites": [["Ba", "2b", 0, 0, 0], ["Mg", "2c", "1/3", "2/3", 0.25], ["V", "2d", "2/3", "1/3", 0.25], ["F", "12i", 0.0132, 0.3782, 0.1498]], "relaxed_in": "r²SCAN+U (U = 1 eV on V)", "starting_structure": "a calculated one from the Alexandria database"}, "values": {"conductivity_W_per_m_K": null}, "ground_state": {"method": "r²SCAN+U", "program": "dft", "energy_above_hull_meV_per_atom": 30, "magnetic_order": "ferromagnetic", "kind_of_order_is_decided_in_this_method": false}, "notes_on_the_results": {"notes": ["The conductivity isn't settled, since in displacements as large as thermal motion's at 600 K the cubic forces are 30.7% of the harmonic ones, and we trust force constants of the lattice at rest only up to 30%. The fitted force constants give no imaginary phonon.", "Its phonons' widths are on average 9.7% of their frequencies, where we trust this perturbation theory only up to 8%. Without four-phonon scattering, whose calculated rates are unsure once they are so high, the mean width would be 6.5%. The solution itself came to 1.18 W/(m K), as a mean over directions. That and the figures below may be far off, and count as no values. In our tests, crystals that were too anharmonic mostly came out at 0.4 to 0.9 times their measured conductivities, but CuI at 4 times. The force constants were fitted to the forces in 78 randomly displaced supercells, with Born charges found by perturbation theory with PBEsol+U, on the crystal as relaxed in that, with a U of 2.4 eV on V.", "By direction, the solution came to 1.28 W/(m K) in the plane of a and b, and 0.99 along c.", "The heat capacity is 2.55 MJ/(m³ K). In displacements as large as classical thermal motion's, the cubic forces are 31% of the harmonic ones. The strongest bonds set that figure, which says little of a loosely held atom. Over all the modes, most of which carry little heat, the phonons' widths are on average 9.7% of their frequencies, and would be 6.5% without four-phonon scattering. Four-phonon collisions make 20% of the scattering of those that carry the heat.", "Half of the heat is carried by phonons below 47 cm⁻¹, and nine tenths below 177, in a spectrum that reaches 523. Half is carried by free paths of over 3.8 nm, in modes that hold 1.2% of the heat capacity. Half is carried by phonons that are faster than 2.5 km/s, and half by those that live longer than 1.5 ps. These medians follow whichever modes still carry the heat, so more scattering can raise them.", "By frequency, in steps of 50 cm⁻¹ from zero, the shares of the heat are 56, 22, 5, 9, 1 and 1%, with 5% above 300. By branch, counted from the lowest at each wavevector, the first 6 carry 20, 26, 14, 7, 5 and 2%, and the other 48 together 26%.", "These are the 8 modes with the largest shares of the heat on this mesh of 405 wavevectors, each with its number of equivalent wavevectors, its frequency, speed and lifetime, and their joint share: branch 1 at q = (1/9, 0, 1/5), ×12, 22 cm⁻¹, 2.5 km/s, 11 ps, 6.9%; branch 2 at q = (1/9, 0, 1/5), ×12, 24 cm⁻¹, 3.1 km/s, 6.3 ps, 6.1%; branch 2 at q = (1/9, 0, 0), ×6, 25 cm⁻¹, 3.1 km/s, 8.1 ps, 4.8%; branch 3 at q = (1/9, 0, 0), ×6, 39 cm⁻¹, 4.7 km/s, 2.5 ps, 3.7%; branch 2 at q = (1/9, 0, 2/5), ×12, 40 cm⁻¹, 3.4 km/s, 3.2 ps, 2.9%; branch 3 at q = (1/9, 0, 1/5), ×12, 49 cm⁻¹, 4.3 km/s, 1.3 ps, 2.6%; branch 3 at q = (0, 0, 1/5), ×2, 27 cm⁻¹, 4.4 km/s, 6.3 ps, 2.0%; branch 2 at q = (2/9, 0, 1/5), ×12, 46 cm⁻¹, 3.2 km/s, 2.5 ps, 2.0%. The modes nearest Γ also stand for the longer waves that the mesh misses, so their shares, and those of the lowest frequencies, depend on the mesh. The four-phonon rates are sampled at random, so the lifetime and share of a mode that is scattered mostly that way can be far off.", "It would be 19% higher without four-phonon scattering, the same with one isotope of each element, and 1% lower by relaxation times, which treat every collision as resisting the flow. Tunnelling between modes gives 42% of it, or 0.49 W/(m K), which is left out of the shares of the heat above. Our own correction for the longest sound waves, which phono3py's mesh samples poorly, gives 7% of the conductivity. In grains of 100 nm, whose walls scatter every phonon, it is 1.12 W/(m K), or 95% as much. That includes 0.49 W/(m K) of tunnelling, which was calculated again with the walls' scattering added to the modes' widths. Of the heat in those grains, tunnelling aside, half is carried below 49 cm⁻¹ and nine tenths below 183, and the lowest three branches carry 57%. With tunnelling, the conductivity within such a grain is 1.22 W/(m K) along a, 1.22 along b and 0.92 along c. Tunnelling isn't calculated again for the mean values without four-phonon scattering and with one isotope of each element, but is held at 0.49 W/(m K).", "By the fitted force constants, the lowest optical mode at Γ is 76 cm⁻¹, moving the atoms mostly perpendicular to c, with 62% of its kinetic energy on F, 27% on V and 11% on Mg; and the lowest mode of the waves that double the cell, at M, is 4 cm⁻¹, moving the atoms mostly perpendicular to c, with 44% of its kinetic energy on Ba and 42% on F. Under 40 cm⁻¹ the fit can be off by tens of cm⁻¹, and can hide a weak instability. A mode can be low because its atoms are heavy, so these shares needn't show which atom is held most loosely.", "At 600 K its phonons are strongly damped. Heat then also shifts their frequencies, which is left out, and can change the value by a third or more.", "In its harmonic spectrum, by frozen waves, a mode at Γ or on the zone's boundary is too soft, beside the calculation's noise, to be sure of its frequency or that it's real.", "The remaining notes are on the crystal's structure and ground state.", "The magnetic order is undecided, since the lowest states are too close to rank with confidence.", "The gap depends on the order: in r²SCAN+U and on the same k-points, another state, with opposed spins and no net moment, has a gap that is 0.10 eV wider."]}, "run_times": {"this_property": ["Drawing of randomly displaced supercells: 2 s on 4 vCPUs (AMD EPYC).", "r²SCAN+U single point, 82 runs (spin-polarised): from 11 s (54 atoms, 3 k-points) to 50 s (90 atoms, 2×2×2 k-mesh) on 16 vCPUs, summing to 29 min.", "PBEsol+U single point, 2 runs (18 atoms, spin-polarised): 10 s (48 k-points) and 23 s (196 k-points) on 4 vCPUs (AMD EPYC).", "PBEsol+U relaxation (18 atoms, 48 k-points, spin-polarised, 5 steps): 13 s on 16 vCPUs (AMD EPYC).", "PBEsol+U single point with band energies, 2 runs (18 atoms, 196 k-points, spin-polarised): 12 s (bands at 15 k-points) and 14 s (bands at 36 k-points) on 16 vCPUs (AMD EPYC).", "PBEsol+U DFPT permittivity and Born charges with their ground state (18 atoms, 75 k-points, further k-points of its own for the field's response, spin-polarised): 35 s on 16 vCPUs (AMD EPYC).", "phono3py and FourPhonon, phonon Boltzmann transport with three-phonon scattering and randomly sampled four-phonon processes, after a fit of force constants to given forces (18 atoms, 405 three-phonon q-points): 3.8 min on 16 vCPUs (AMD EPYC).", "Together these used 9.1 vCPU-hours."]}}